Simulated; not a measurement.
{"formula": "Na3AlAs2", "space_group": "Ibam", "property": "Seebeck coefficient against doping and temperature", "of": {"carriers": "electrons"}, "method": {"name": "Boltzmann equation at a constant relaxation time, on HSE06's bands with spin–orbit coupling, as our own script fitted them to its levels and r²SCAN's", "program": "The DFT code and BoltzTraP2 26.3.1", "known_error": "In our only tests with gaps over 1 eV in r²SCAN, on three oxides and TiCoSb, whose gaps reach 2.2 eV, it fell short of all 14 measured coefficients, typically by a third."}, "notes": ["BoltzTraP2 interpolated the bands from 284 k-points that symmetry leaves distinct, and misses further points near the edges by about 2 meV.", "Each mass is that of one parabolic band with as many electrons and the same conductivity or Seebeck coefficient.", "The values without an axis are for grains of all orientations side by side.", "While one sign of carrier conducts, the coefficient depends on how the relaxation time changes with energy, and not on its length. The second set of values has scattering in proportion to the density of states, which in doped crystals missed measurements by more, nearly always falling short, and sometimes had the wrong sign.", "Doping only moves the Fermi level in the static crystal's bands, which is crude at 10²¹ per cm³. Phonon drag and polarons are left out, and whether the crystal can be so doped or so heated isn't calculated.", "The remaining notes are on the crystal's structure and ground state.", "The gap in r²SCAN is typically 20 to 30% too narrow, by our tests."], "caution": "Some of these results are doubtful; see the notes after them.", "structure": {"cell": {"a": 6.903, "b": 13.597, "c": 6.158}, "sites": [["Na", "4a", 0, 0, 0.25], ["Na", "8j", 0.1899, 0.3114, 0], ["Al", "4b", 0.5, 0, 0.25], ["As", "8j", 0.2018, 0.6037, 0]], "relaxed_in": "r²SCAN", "starting_structure": "a calculated one from the Materials Project"}, "values": {"net_doping_per_cm3": [1e+18, 1e+19, 1e+20, 1e+21], "seebeck_coefficient_microvolt_per_K": {"300 K": [-265, -102, -64, null], "600 K": [-373, -196, -117, null], "900 K": [-474, -290, -168, null]}, "seebeck_coefficient_with_scattering_by_density_of_states_microvolt_per_K": {"300 K": [-215, -62, 36, null], "600 K": [-298, -116, 18, null], "900 K": [-360, -170, -18, null]}, "seebeck_coefficient_by_axis_microvolt_per_K": {"a": {"300 K": [-266, -102, -62, null], "600 K": [-373, -196, -114, null], "900 K": [-470, -286, -161, null]}, "b": {"300 K": [-264, -101, -61, null], "600 K": [-370, -193, -113, null], "900 K": [-469, -284, -163, null]}, "c": {"300 K": [-265, -102, -67, null], "600 K": [-375, -199, -122, null], "900 K": [-480, -297, -176, null]}}, "conductivity_over_relaxation_time_1e18_per_ohm_m_s": {"300 K": [0.16, 1.5, 10, null], "600 K": [0.14, 1.4, 9.5, null], "900 K": [0.12, 1.1, 8.6, null]}, "conductivity_over_relaxation_time_by_axis_1e18_per_ohm_m_s": {"a": {"300 K": [0.17, 1.6, 11, null], "600 K": [0.15, 1.4, 9.9, null], "900 K": [0.12, 1.2, 8.9, null]}, "b": {"300 K": [0.13, 1.2, 7.6, null], "600 K": [0.11, 1.1, 7.1, null], "900 K": [0.091, 0.86, 6.5, null]}, "c": {"300 K": [0.19, 1.8, 12, null], "600 K": [0.17, 1.6, 11, null], "900 K": [0.14, 1.3, 11, null]}}, "undoped_seebeck_coefficient_microvolt_per_K": {"900 K": -702}, "undoped_seebeck_coefficient_with_scattering_by_density_of_states_microvolt_per_K": {"900 K": -860}, "undoped_seebeck_coefficient_by_axis_microvolt_per_K": {"a": {"900 K": -851}, "b": {"900 K": -812}, "c": {"900 K": -528}}, "undoped_conductivity_over_relaxation_time_1e18_per_ohm_m_s": {"900 K": 0.00038}, "undoped_conductivity_over_relaxation_time_by_axis_1e18_per_ohm_m_s": {"a": {"900 K": 0.00037}, "b": {"900 K": 0.00028}, "c": {"900 K": 0.00049}}, "undoped_carriers_of_each_sign_per_cm3": {"900 K": 2800000000000000.0}, "fermi_level_above_the_conduction_band_bottom_eV": {"300 K": [-0.01, 0.09, 0.3, null], "600 K": [-0.08, 0.06, 0.27, null], "900 K": [-0.2, -0.01, 0.22, null]}, "conductivity_mass_in_electron_masses": {"300 K": [0.17, 0.18, 0.28, null], "600 K": [0.19, 0.21, 0.3, null], "900 K": [0.24, 0.25, 0.33, null]}, "seebeck_mass_in_electron_masses": {"300 K": [0.17, 0.17, 0.47, null], "600 K": [0.2, 0.22, 0.47, null], "900 K": [0.29, 0.31, 0.52, null]}, "highest_power_factor_over_relaxation_time_1e10_W_per_m_K2_s": {"300 K": 5.1, "600 K": 18, "900 K": 35}, "doping_at_that_power_factor_per_cm3": {"300 K": 2e+20, "600 K": 4e+20, "900 K": 6e+20}, "seebeck_coefficient_at_that_power_factor_microvolt_per_K": {"300 K": -52, "600 K": -76, "900 K": -98}, "with_a_coefficient_of_at_least_100_microvolt_per_K": {"highest_power_factor_over_relaxation_time_1e10_W_per_m_K2_s": {"300 K": 1.6, "600 K": 16, "900 K": 35}, "doping_at_that_power_factor_per_cm3": {"300 K": 6e+18, "600 K": 2e+20, "900 K": 6e+20}, "seebeck_coefficient_at_that_power_factor_microvolt_per_K": {"300 K": -131, "600 K": -100, "900 K": -101}}, "gap_of_these_bands_eV": 1.64}, "ground_state": {"method": "r²SCAN", "program": "dft", "energy_above_hull_meV_per_atom": 0, "magnetic_order": "none"}, "notes_on_the_results": {"notes": ["The bands are r²SCAN's, corrected by a fit to HSE06's own levels at 36 k-points. Near the edges the fit misses a point that is left out of it by about 3 meV, on average.", "The bands have a gap of 1.64 eV, against a gap of 1.50 eV in r²SCAN with spin–orbit coupling.", "Within 0.3 eV of their bottom, the conduction bands have minima at Γ (one valley) and at a point near k = (0, 0.99, 0.26) (2 valleys, 0.25 eV higher). Here k is in the reciprocal axes of the conventional cell. Valleys with a barrier of under 15 meV between them count as one.", "The undoped values hang on the gap, and the coefficient above all on the assumption that electrons and holes have the same relaxation time. At 900 K they hold only for a perfect crystal, since a real one's defects can outnumber so few carriers. At 900 K the coefficient can be tens of μV/K off, since the sums count no state over 18 kT from the Fermi level. At 300 and 600 K the gap is too wide for the sums to give them.", "A null Seebeck coefficient at one doping is where the Fermi level would lie over 0.5 eV beyond the gap, which wasn't calculated.", "The highest power factor is sought among the dopings of 10¹⁷ to 10²¹ per cm³ that give the coefficient the carriers' own sign, and leave the Fermi level within 0.5 eV of the gap. At 300, 600 and 900 K its coefficient is under 100 μV/K in size, so the carriers' own conduction of heat would leave a poor thermoelectric."]}, "run_times": {"this_property": ["r²SCAN+SOC single point with band energies, 8 runs (12 atoms, 32 k-points): from 7 s (bands at 4 k-points) to 29 s (bands at 77 k-points) on 16 vCPUs (AMD EPYC), summing to 2.3 min.", "Gaussian-process model of a hybrid's correction to the bands, 3 runs: 1 to 2 s each on 4 vCPUs (AMD EPYC), summing to 4 s.", "HSE06+SOC single point with band energies, 2 runs (12 atoms, 16 k-points, light settings): 71 s (bands at 12 k-points) and 95 s (bands at 18 k-points) on 16 vCPUs (AMD EPYC).", "BoltzTraP2, band interpolation and Boltzmann transport (12 atoms, 8 bands, 284 irreducible k-points): 7 s on 4 vCPUs (AMD EPYC).", "BoltzTraP2, band interpolation and search for valleys (12 atoms, 8 bands, 284 irreducible k-points): 6 s on 4 vCPUs (AMD EPYC).", "Together these used 82 vCPU-minutes."]}}